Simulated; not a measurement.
{"material": "WN on AlN(0001)", "family": "contacts to nitride semiconductors", "design": {"semiconductor": "AlN", "face": "(0001)", "contact": "WN"}, "name": "WN on AlN(0001)", "semiconductor": "AlN", "semiconductor_face": "(0001)", "contact": "WN", "contact_structure": "WC type", "contact_space_group": "P-6m2", "spin": "none, so any magnetic order is left out", "terminating_element": null, "segregated_element": null, "method": "Periodic cells of alternating semiconductor and contact, each with two interfaces and its own orientation of the contact, which takes the strain. The learned potential PET-MAD chose each cell's endings and arrangement. Our DFT code then relaxed all but the semiconductor's middle in r²SCAN (PAW, 480 eV). A barrier joins r²SCAN's Fermi level to the bulk's HSE06 band edges through the electrostatic potential in that middle, with spin–orbit coupling in the valence edge. It is the named face's, and the interface energy is the mean of that face's and the opposite one's. The interface energy is against the bulk semiconductor and the strained contact, whose strain energy is the learned potential's, at the chemical potentials given, and against the pure element for any added atoms. A relaxation has settled once its forces are under 0.12 eV/Å and the next step promises under 0.03 eV, or once they are under 0.35 eV/Å and two steps have gained under 0.03 eV.", "check_against_measurements": {"summary": "This method failed its comparison with measurements on such contacts. Against published electron barriers of 13 contacts on GaN and AlN, it was 1.16 eV off (root mean square), though studies of n-type and p-type layers differ by more than that among themselves. Within one study, the difference between two contacts was 1.00 eV off, which is worse than the 0.42 eV of predicting none. AlGaN₂, BN, most compounds and interface energies are unchecked. That comparison came before the search was made to favour stoichiometric faces, and a rerun of most of its cases was still worse than predicting none. The calculated gaps of GaN and AlN are 3.15 and 5.61 eV, against a measured 3.43 (Liu et al., MRS Proceedings) and 6.02 (Physical Review B 82, 075208, 2010). So these values are this method's, and aren't known to be a real contact's.", "properties": {}}, "notes": ["a negative interface energy may mean that the two crystals gain by reacting, or may come from a free chemical potential's being put in the middle of its range. The barrier is that of the arrangements found, and another search could give a different one", "on this polar face the barrier is rough, as the potential's slope in the semiconductor's middle is followed in a straight line to the face", "every interface is clean and at 0 K; the search lets the outer 3 to 4 Å of each crystal mix, which for a reactive metal can take up most or all of the contact, as that may be only 11 Å thick", "the search is short and can miss the lowest arrangement, and the barriers have no image lowering or band bending", "the k-mesh is shifted to leave out the zone's centre, so states at a band's very edge aren't sampled; a negative barrier means that the Fermi level lies in the band, and its size is rough", "VASP supplied the band edges' small steps from the k-mesh to the true extrema, and the spin–orbit shift", "the search could add or remove outer atoms, so the element that meets the contact needn't be the one that usually ends this face"], "electron_barrier_eV": 2.5, "hole_barrier_eV": 3.11, "hse06_band_gap_eV": 5.61, "interface_energy_J_per_m2": 0.15, "values_are": "means over the cells", "cells_without_a_result": 0, "barrier_standard_error_eV": 0.16, "barrier_standard_error_is": "from these cells' scatter", "chemical_potentials_against_the_elements_eV": {"Al": -3.11, "N": -0.16, "W": -0.16}, "cells": [{"contact_face": "(0001)", "contact_strains_percent": [-3.9, -3.9], "area_angstrom2": 58.5, "formula": "Al61N108W40", "electron_barrier_eV": 2.97, "hole_barrier_eV": 2.64, "interface_energy_J_per_m2": -0.38, "rough_electron_barrier_at_the_opposite_face_eV": 2.2, "k_mesh": [4, 4, 1], "largest_force_eV_per_angstrom": 0.118, "relaxation_settled": true, "thickest_mixed_layer_angstrom": 0.0, "contact_atoms": 85, "contact_atoms_over_3.6_angstrom_from_the_semiconductors": 52, "structure_from_the_learned_potential": {"lattice_angstrom": [[-1.553, 8.069, 0.0], [-6.212, -5.38, 0.0], [0.118, 1.653, 36.894]], "species": ["N", "N", "N", "N", "N", "N", "N", "N", "N", "W", "W", "W", "W", "W", "W", "W", "W", "W", "N", "N", "N", "N", "N", "N", "N", "N", "N", "Al", "Al", "Al", "Al", "N", "N", "N", "N", "N", "N", "N", "Al", "Al", "Al", "Al", "Al", "Al", "Al", "N", "N", "N", "N", "N", "N", "N", "Al", "Al", "Al", "Al", "Al", "Al", "Al", "N", "N", "N", "N", "N", "N", "N", "Al", "Al", "Al", "Al", "Al", "Al", "Al", "N", "N", "N", "N", "N", "N", "N", "Al", "Al", "Al", "Al", "Al", "Al", "Al", "N", "N", "N", "N", "N", "N", "N", "Al", "Al", "Al", "Al", "Al", "Al", "Al", "N", "N", "N", "N", "N", "N", "N", "Al", "Al", "Al", "Al", "Al", "Al", "Al", "N", "N", "N", "N", "N", "N", "N", "Al", "Al", "Al", "Al", "Al", "Al", "Al", "N", "N", "N", "N", "N", "N", "N", "Al", "Al", "Al", "Al", "Al", "Al", "Al", "N", "N", "N", "N", "N", "N", "N", "Al", "W", "W", "W", "W", "N", "N", "N", "N", "N", "N", "N", "N", "N", "W", "W", "W", "W", "W", "W", "W", "W", "W", "N", "N", "N", "N", "N", "N", "N", "N", "N", "W", "W", "W", "W", "W", "W", "W", "W", "W", "N", "N", "N", "N", "N", "N", "N", "N", "N", "W", "W", "W", "W", "W", "W", "W", "W", "W"], "cartesian_positions_angstrom": [[-5.398, 2.666, -15.985], [-4.909, -0.01, -15.979], [-4.357, -2.676, -15.973], [-2.811, 1.802, -15.949], [-0.274, 0.889, -15.942], [-2.287, -0.915, -15.941], [-1.266, 6.279, -15.92], [-0.745, 3.577, -15.917], [-3.355, 4.465, -15.919], [-3.347, 0.295, -14.594], [-4.895, -4.191, -14.606], [-1.788, 4.77, -14.5], [-5.92, 1.204, -14.494], [-5.394, -1.512, -14.489], [-3.879, 2.964, -14.458], [-0.741, -0.602, -14.423], [-4.376, 5.651, -14.429], [-1.267, 2.103, -14.411], [-4.41, -2.778, -13.239], [-2.328, -0.875, -13.217], [-6.384, -4.446, -13.212], [-5.493, 2.75, -13.208], [-1.243, 6.245, -13.193], [-3.325, 4.416, -13.166], [-0.73, 3.643, -13.155], [-2.847, 1.759, -13.136], [-4.845, -0.004, -13.128], [-6.436, -0.242, -12.088], [-3.213, 0.244, -12.041], [-5.038, -4.199, -11.822], [-3.105, 3.625, -11.445], [-7.646, 2.788, -10.373], [-4.554, 2.782, -10.346], [-4.739, -2.81, -10.314], [-6.207, -0.022, -10.288], [-3.095, 5.263, -10.272], [-1.707, 2.778, -10.26], [-3.114, -0.006, -10.263], [-1.45, -0.938, -9.85], [-6.15, 1.838, -9.743], [-4.666, -1.0, -9.712], [-6.344, -3.544, -9.647], [-4.709, 4.534, -9.587], [-3.131, 1.773, -9.562], [-1.543, 4.512, -9.538], [-1.53, -0.904, -7.884], [-6.183, 1.794, -7.832], [-4.655, -0.922, -7.818], [-6.258, -3.574, -7.765], [-3.119, 1.777, -7.717], [-4.675, 4.491, -7.726], [-1.533, 4.494, -7.696], [-7.763, 2.68, -7.221], [-3.086, -0.038, -7.196], [-3.107, 5.402, -7.171], [-6.179, 0.014, -7.164], [-4.69, -2.696, -7.157], [-4.668, 2.693, -7.144], [-1.569, 2.692, -7.12], [-4.67, -2.69, -5.272], [-6.198, 0.006, -5.277], [-3.1, -0.016, -5.295], [-4.664, 2.689, -5.265], [0.001, -0.007, -5.308], [-1.559, 2.688, -5.249], [-3.107, 5.388, -5.279], [-6.216, -3.595, -4.675], [-1.551, 4.489, -4.678], [-4.654, -0.899, -4.673], [-6.215, 1.795, -4.673], [-1.548, -0.896, -4.676], [-3.111, 1.782, -4.676], [-4.66, 4.487, -4.677], [-6.212, -3.586, -2.781], [-1.553, 4.483, -2.781], [-4.659, -0.897, -2.781], [-6.212, 1.793, -2.781], [-1.553, -0.897, -2.781], [-3.106, 1.793, -2.781], [-4.659, 4.483, -2.781], [-4.659, -2.69, -2.193], [-6.212, 0.0, -2.193], [-3.106, 0.0, -2.193], [-4.659, 2.69, -2.193], [0.0, 0.0, -2.193], [-1.553, 2.69, -2.193], [-3.106, 5.38, -2.193], [-4.659, -2.69, -0.294], [-6.212, 0.0, -0.294], [-3.106, 0.0, -0.294], [-4.659, 2.69, -0.294], [0.0, 0.0, -0.294], [-1.553, 2.69, -0.294], [-3.106, 5.38, -0.294], [-6.212, -3.586, 0.294], [-1.553, 4.483, 0.294], [-4.659, -0.897, 0.294], [-6.212, 1.793, 0.294], [-1.553, -0.897, 0.294], [-3.106, 1.793, 0.294], [-4.659, 4.483, 0.294], [-6.212, -3.586, 2.193], [-1.553, 4.483, 2.193], [-4.659, -0.897, 2.193], [-6.212, 1.793, 2.193], [-1.553, -0.897, 2.193], [-3.106, 1.793, 2.193], [-4.659, 4.483, 2.193], [-4.659, -2.69, 2.781], [-6.212, 0.0, 2.781], [-3.106, 0.0, 2.781], [-4.659, 2.69, 2.781], [0.0, 0.0, 2.781], [-1.553, 2.69, 2.781], [-3.106, 5.38, 2.781], [-4.658, -2.687, 4.689], [-6.209, -0.002, 4.691], [-3.112, 0.0, 4.689], [-4.661, 2.695, 4.688], [-0.002, -0.004, 4.694], [-1.549, 2.688, 4.686], [-3.101, 5.382, 4.699], [-6.208, -3.589, 5.255], [-1.546, 4.478, 5.264], [-4.66, -0.898, 5.274], [-6.208, 1.79, 5.259], [-1.564, -0.889, 5.27], [-3.107, 1.796, 5.257], [-4.659, 4.488, 5.26], [-3.106, 1.81, 7.156], [-6.203, -3.6, 7.172], [-6.203, 1.788, 7.173], [-4.656, 4.504, 7.176], [-1.538, 4.465, 7.187], [-1.576, -0.88, 7.195], [-4.667, -0.905, 7.199], [-3.089, 5.387, 7.705], [-1.55, 8.05, 7.712], [-4.662, 2.706, 7.733], [-1.55, 2.67, 7.725], [-4.658, -2.7, 7.74], [-6.214, 0.006, 7.759], [-3.133, 0.035, 7.779], [-4.472, 2.916, 9.596], [-2.877, 5.432, 9.609], [-3.445, 0.258, 9.632], [-7.676, 2.584, 9.643], [-1.476, 2.322, 9.685], [-6.278, 0.024, 9.697], [-4.767, -2.707, 9.711], [-4.706, -0.882, 10.368], [-6.166, -3.715, 10.467], [-1.43, 6.278, 10.57], [-3.211, 1.819, 10.671], [-3.954, 4.335, 10.753], [-2.721, 3.466, 12.182], [-7.332, 2.538, 12.214], [-4.692, 1.635, 12.238], [-3.19, 6.107, 12.254], [-4.286, -1.04, 12.228], [-6.297, -2.838, 12.246], [-2.168, 0.771, 12.259], [-6.87, -0.073, 12.276], [-5.268, 4.356, 12.278], [-2.701, -0.736, 13.5], [-1.154, 3.76, 13.5], [-5.777, 2.833, 13.519], [-5.278, 0.169, 13.533], [-4.757, -2.523, 13.536], [-0.622, 1.047, 13.553], [-1.671, 6.452, 13.598], [-3.194, 1.957, 13.591], [-3.715, 4.643, 13.603], [-7.341, 2.56, 14.995], [-3.223, 6.145, 15.014], [-6.839, -0.142, 14.999], [-5.281, 4.338, 15.0], [-2.675, 3.454, 15.01], [-6.322, -2.826, 14.973], [-4.761, 1.654, 14.993], [-2.169, 0.747, 14.999], [-4.245, -1.032, 14.974], [-1.659, 6.435, 16.51], [-3.73, 4.642, 16.521], [-1.134, 3.744, 16.494], [-5.8, 2.848, 16.487], [-3.207, 1.95, 16.493], [-0.621, 1.058, 16.512], [-5.284, 0.154, 16.483], [-2.7, -0.737, 16.485], [-4.769, -2.53, 16.47], [-7.359, 2.545, 17.976], [-3.212, 6.136, 17.981], [-6.841, -0.14, 17.975], [-5.287, 4.342, 17.97], [-2.694, 3.444, 17.975], [-6.321, -2.832, 17.975], [-4.766, 1.649, 17.963], [-2.178, 0.754, 17.975], [-4.251, -1.039, 17.97], [-1.667, 6.43, 19.468], [-3.729, 4.639, 19.47], [-1.149, 3.746, 19.482], [-5.811, 2.84, 19.44], [-3.214, 1.947, 19.423], [-0.632, 1.051, 19.487], [-5.294, 0.155, 19.445], [-2.692, -0.741, 19.471], [-4.776, -2.534, 19.418]]}, "structure_relaxed_in_r2scan": {"lattice_angstrom": [[-1.553, 8.069, 0.0], [-6.212, -5.38, 0.0], [0.388, 1.338, 36.936]], "species": ["N", "N", "N", "N", "N", "N", "N", "N", "N", "W", "W", "W", "W", "W", "W", "W", "W", "W", "N", "N", "N", "N", "N", "N", "N", "N", "N", "Al", "Al", "Al", "Al", "N", "N", "N", "N", "N", "N", "N", "Al", "Al", "Al", "Al", "Al", "Al", "Al", "N", "N", "N", "N", "N", "N", "N", "Al", "Al", "Al", "Al", "Al", "Al", "Al", "N", "N", "N", "N", "N", "N", "N", "Al", "Al", "Al", "Al", "Al", "Al", "Al", "N", "N", "N", "N", "N", "N", "N", "Al", "Al", "Al", "Al", "Al", "Al", "Al", "N", "N", "N", "N", "N", "N", "N", "Al", "Al", "Al", "Al", "Al", "Al", "Al", "N", "N", "N", "N", "N", "N", "N", "Al", "Al", "Al", "Al", "Al", "Al", "Al", "N", "N", "N", "N", "N", "N", "N", "Al", "Al", "Al", "Al", "Al", "Al", "Al", "N", "N", "N", "N", "N", "N", "N", "Al", "Al", "Al", "Al", "Al", "Al", "Al", "N", "N", "N", "N", "N", "N", "N", "Al", "W", "W", "W", "W", "N", "N", "N", "N", "N", "N", "N", "N", "N", "W", "W", "W", "W", "W", "W", "W", "W", "W", "N", "N", "N", "N", "N", "N", "N", "N", "N", "W", "W", "W", "W", "W", "W", "W", "W", "W", "N", "N", "N", "N", "N", "N", "N", "N", "N", "W", "W", "W", "W", "W", "W", "W", "W", "W"], "cartesian_positions_angstrom": [[-5.49, 2.823, -15.89], [-4.979, 0.141, -15.879], [-4.438, -2.505, -15.865], [-2.89, 1.967, -15.833], [-0.378, 1.041, -15.834], [-2.377, -0.759, -15.834], [-1.362, 6.441, -15.824], [-0.837, 3.724, -15.83], [-3.444, 4.631, -15.851], [-3.429, 0.463, -14.519], [-4.985, -4.025, -14.556], [-1.884, 4.937, -14.454], [-6.006, 1.366, -14.449], [-5.481, -1.354, -14.42], [-3.964, 3.136, -14.411], [-0.831, -0.442, -14.356], [-4.463, 5.819, -14.38], [-1.354, 2.261, -14.353], [-4.489, -2.602, -13.175], [-2.408, -0.723, -13.146], [-6.478, -4.297, -13.143], [-5.563, 2.902, -13.158], [-1.328, 6.415, -13.125], [-3.421, 4.587, -13.119], [-0.835, 3.797, -13.084], [-2.931, 1.959, -13.012], [-4.941, 0.155, -13.061], [-6.533, -0.093, -12.056], [-3.312, 0.371, -11.989], [-5.069, -4.051, -11.858], [-3.078, 3.537, -11.546], [-7.657, 2.802, -10.336], [-4.533, 2.768, -10.317], [-4.738, -2.808, -10.282], [-6.226, 0.006, -10.256], [-3.083, 5.273, -10.261], [-1.695, 2.77, -10.222], [-3.131, 0.015, -10.229], [-1.456, -0.929, -9.873], [-6.149, 1.871, -9.739], [-4.68, -0.989, -9.715], [-6.348, -3.547, -9.63], [-4.682, 4.527, -9.614], [-3.121, 1.794, -9.531], [-1.558, 4.508, -9.542], [-1.536, -0.9, -7.873], [-6.185, 1.805, -7.812], [-4.66, -0.916, -7.806], [-6.254, -3.57, -7.741], [-3.118, 1.785, -7.684], [-4.673, 4.494, -7.729], [-1.536, 4.498, -7.685], [-7.768, 2.683, -7.221], [-3.088, -0.036, -7.197], [-3.109, 5.407, -7.18], [-6.182, 0.02, -7.17], [-4.684, -2.692, -7.163], [-4.671, 2.702, -7.142], [-1.566, 2.7, -7.116], [-4.668, -2.688, -5.269], [-6.197, 0.009, -5.274], [-3.102, -0.014, -5.289], [-4.665, 2.695, -5.257], [-0.0, -0.005, -5.301], [-1.558, 2.692, -5.24], [-3.107, 5.39, -5.276], [-6.215, -3.593, -4.678], [-1.55, 4.493, -4.681], [-4.655, -0.897, -4.676], [-6.216, 1.798, -4.675], [-1.549, -0.895, -4.679], [-3.112, 1.785, -4.679], [-4.66, 4.491, -4.679], [-6.212, -3.586, -2.781], [-1.553, 4.483, -2.781], [-4.659, -0.897, -2.781], [-6.212, 1.793, -2.781], [-1.553, -0.897, -2.781], [-3.106, 1.793, -2.781], [-4.659, 4.483, -2.781], [-4.659, -2.69, -2.193], [-6.212, 0.0, -2.193], [-3.106, 0.0, -2.193], [-4.659, 2.69, -2.193], [0.0, 0.0, -2.193], [-1.553, 2.69, -2.193], [-3.106, 5.38, -2.193], [-4.659, -2.69, -0.294], [-6.212, 0.0, -0.294], [-3.106, 0.0, -0.294], [-4.659, 2.69, -0.294], [0.0, 0.0, -0.294], [-1.553, 2.69, -0.294], [-3.106, 5.38, -0.294], [-6.212, -3.586, 0.294], [-1.553, 4.483, 0.294], [-4.659, -0.897, 0.294], [-6.212, 1.793, 0.294], [-1.553, -0.897, 0.294], [-3.106, 1.793, 0.294], [-4.659, 4.483, 0.294], [-6.212, -3.586, 2.193], [-1.553, 4.483, 2.193], [-4.659, -0.897, 2.193], [-6.212, 1.793, 2.193], [-1.553, -0.897, 2.193], [-3.106, 1.793, 2.193], [-4.659, 4.483, 2.193], [-4.659, -2.69, 2.781], [-6.212, 0.0, 2.781], [-3.106, 0.0, 2.781], [-4.659, 2.69, 2.781], [0.0, 0.0, 2.781], [-1.553, 2.69, 2.781], [-3.106, 5.38, 2.781], [-4.657, -2.69, 4.677], [-6.211, -0.003, 4.68], [-3.112, -0.001, 4.673], [-4.658, 2.692, 4.675], [0.006, -0.007, 4.678], [-1.547, 2.687, 4.673], [-3.098, 5.38, 4.686], [-6.208, -3.594, 5.264], [-1.544, 4.474, 5.281], [-4.661, -0.898, 5.28], [-6.201, 1.787, 5.28], [-1.559, -0.887, 5.268], [-3.104, 1.794, 5.265], [-4.656, 4.483, 5.27], [-3.098, 1.802, 7.144], [-6.201, -3.61, 7.16], [-6.187, 1.78, 7.184], [-4.653, 4.496, 7.167], [-1.54, 4.462, 7.19], [-1.569, -0.87, 7.161], [-4.669, -0.911, 7.183], [-3.095, 5.403, 7.716], [-1.545, 8.037, 7.741], [-4.639, 2.701, 7.782], [-1.546, 2.66, 7.76], [-4.655, -2.706, 7.738], [-6.21, -0.006, 7.806], [-3.131, 0.025, 7.787], [-4.26, 2.903, 9.596], [-2.891, 5.577, 9.556], [-3.376, 0.182, 9.631], [-7.646, 2.564, 9.636], [-1.42, 2.31, 9.663], [-6.215, -0.018, 9.726], [-4.81, -2.703, 9.656], [-4.641, -0.92, 10.38], [-6.083, -3.787, 10.433], [-1.38, 6.173, 10.641], [-3.056, 1.751, 10.659], [-3.62, 4.307, 10.774], [-2.538, 3.32, 12.239], [-7.188, 2.382, 12.215], [-4.546, 1.523, 12.217], [-3.024, 5.976, 12.247], [-4.136, -1.167, 12.201], [-6.175, -2.988, 12.242], [-2.028, 0.64, 12.246], [-6.74, -0.251, 12.29], [-5.078, 4.229, 12.23], [-2.542, -0.874, 13.488], [-0.994, 3.608, 13.547], [-5.624, 2.708, 13.489], [-5.135, 0.031, 13.528], [-4.599, -2.67, 13.485], [-0.469, 0.902, 13.553], [-1.507, 6.303, 13.602], [-3.048, 1.81, 13.582], [-3.56, 4.504, 13.62], [-7.177, 2.421, 14.98], [-3.07, 6.013, 14.975], [-6.683, -0.287, 14.995], [-5.142, 4.19, 14.939], [-2.522, 3.298, 14.992], [-6.15, -2.977, 14.93], [-4.615, 1.522, 14.948], [-2.023, 0.594, 14.97], [-4.09, -1.18, 14.897], [-1.503, 6.297, 16.477], [-3.578, 4.472, 16.656], [-0.979, 3.591, 16.543], [-5.636, 2.721, 16.488], [-3.052, 1.805, 16.448], [-0.434, 0.898, 16.605], [-5.123, -0.007, 16.604], [-2.552, -0.902, 16.524], [-4.591, -2.66, 16.378], [-7.2, 2.373, 18.053], [-3.048, 5.959, 18.05], [-6.698, -0.32, 18.029], [-5.101, 4.144, 18.102], [-2.532, 3.252, 18.043], [-6.15, -3.016, 18.037], [-4.608, 1.457, 18.04], [-2.014, 0.565, 18.027], [-4.088, -1.226, 18.022], [-1.501, 6.264, 19.486], [-3.545, 4.47, 19.611], [-0.969, 3.578, 19.552], [-5.636, 2.666, 19.496], [-3.034, 1.774, 19.44], [-0.453, 0.895, 19.625], [-5.117, -0.01, 19.601], [-2.512, -0.889, 19.54], [-4.602, -2.695, 19.425]]}}, {"contact_face": "(10-11)", "contact_strains_percent": [2.0, 0.7], "area_angstrom2": 66.8, "formula": "Al72N120W41", "electron_barrier_eV": 2.45, "hole_barrier_eV": 3.16, "interface_energy_J_per_m2": 0.82, "rough_electron_barrier_at_the_opposite_face_eV": 2.65, "k_mesh": [4, 4, 1], "largest_force_eV_per_angstrom": 0.149, "relaxation_settled": true, "thickest_mixed_layer_angstrom": 0.0, "contact_atoms": 83, "contact_atoms_over_3.6_angstrom_from_the_semiconductors": 60, "structure_from_the_learned_potential": {"lattice_angstrom": [[-1.553, 8.069, 0.0], [-7.765, -2.69, 0.0], [-2.166, -4.144, 37.359]], "species": ["N", "N", "N", "N", "N", "N", "W", "W", "W", "W", "W", "W", "N", "N", "N", "N", "N", "N", "W", "W", "W", "W", "W", "N", "N", "N", "N", "N", "N", "N", "N", "Al", "Al", "Al", "Al", "Al", "Al", "Al", "Al", "N", "N", "N", "N", "N", "N", "N", "N", "Al", "Al", "Al", "Al", "Al", "Al", "Al", "Al", "N", "N", "N", "N", "N", "N", "N", "N", "Al", "Al", "Al", "Al", "Al", "Al", "Al", "Al", "N", "N", "N", "N", "N", "N", "N", "N", "Al", "Al", "Al", "Al", "Al", "Al", "Al", "Al", "N", "N", "N", "N", "N", "N", "N", "N", "Al", "Al", "Al", "Al", "Al", "Al", "Al", "Al", "N", "N", "N", "N", "N", "N", "N", "N", "Al", "Al", "Al", "Al", "Al", "Al", "Al", "Al", "N", "N", "N", "N", "N", "N", "N", "N", "Al", "Al", "Al", "Al", "Al", "Al", "Al", "Al", "N", "N", "N", "N", "N", "N", "N", "N", "Al", "Al", "Al", "Al", "Al", "Al", "Al", "Al", "N", "N", "N", "N", "N", "N", "N", "N", "Al", "Al", "Al", "Al", "Al", "Al", "Al", "Al", "N", "N", "N", "N", "N", "N", "W", "W", "W", "W", "W", "W", "N", "N", "N", "N", "N", "N", "N", "N", "N", "N", "N", "N", "W", "W", "W", "W", "W", "W", "N", "N", "N", "N", "N", "N", "W", "W", "W", "W", "W", "W", "N", "N", "N", "N", "N", "N", "W", "W", "W", "W", "W", "W", "N", "N", "N", "N", "N", "N", "W", "W", "W", "W", "W", "W"], "cartesian_positions_angstrom": [[-1.088, 2.472, -14.454], [-2.921, 4.666, -14.434], [-8.593, 5.629, -14.403], [-4.739, 6.902, -14.349], [-4.977, 1.058, -14.271], [-6.748, 3.369, -14.189], [-2.57, 6.921, -14.018], [-2.796, 0.985, -14.004], [-6.698, -0.284, -13.989], [-4.594, 3.205, -13.956], [-8.453, 2.013, -13.947], [-6.352, 5.518, -13.853], [-1.357, 0.443, -12.623], [-4.971, 4.64, -12.562], [-3.352, 2.283, -12.549], [-1.352, 6.136, -12.562], [-5.523, -1.13, -12.53], [-7.255, 1.102, -12.521], [-1.183, 2.565, -12.271], [-2.872, 4.845, -12.256], [-7.135, -2.396, -12.203], [-4.975, 0.955, -11.894], [-6.505, 3.455, -11.813], [-3.277, 0.066, -10.388], [-4.832, 2.647, -10.347], [-3.095, 5.355, -10.318], [-9.25, 5.395, -10.244], [-6.274, 5.199, -10.233], [-1.507, 2.677, -10.231], [-6.078, 0.096, -10.198], [-7.666, 2.743, -10.184], [-3.184, 7.254, -9.848], [-4.647, -1.002, -9.714], [-3.128, 1.797, -9.721], [-4.672, 4.457, -9.68], [-1.48, 4.505, -9.688], [-7.669, -0.855, -9.685], [-7.798, 4.473, -9.499], [-6.244, 1.777, -9.462], [-3.127, 7.192, -7.903], [-3.117, 1.81, -7.83], [-4.642, 4.463, -7.8], [-1.54, 4.499, -7.806], [-4.652, -0.947, -7.801], [-7.744, -0.883, -7.794], [-7.79, 4.478, -7.665], [-6.21, 1.791, -7.641], [-3.103, 5.405, -7.219], [-3.116, -0.004, -7.225], [-1.55, 2.697, -7.202], [-0.04, 0.014, -7.175], [-6.2, 5.361, -7.15], [-6.187, -0.034, -7.142], [-4.636, 2.694, -7.132], [-7.78, 2.685, -7.098], [-6.205, -0.016, -5.262], [-7.774, 2.684, -5.235], [-3.106, 0.001, -5.315], [-4.646, 2.693, -5.259], [-6.203, 5.372, -5.268], [-0.021, 0.004, -5.284], [-1.555, 2.692, -5.302], [-3.106, 5.39, -5.312], [-7.77, -0.896, -4.674], [-1.565, 4.48, -4.672], [-4.65, -0.902, -4.673], [-6.208, 1.787, -4.67], [-7.773, 4.489, -4.675], [-3.114, 7.175, -4.678], [-3.098, 1.787, -4.677], [-4.65, 4.486, -4.67], [-7.765, -0.897, -2.781], [-1.553, 4.483, -2.781], [-4.659, -0.897, -2.781], [-6.212, 1.793, -2.781], [-7.765, 4.483, -2.781], [-3.106, 7.173, -2.781], [-3.106, 1.793, -2.781], [-4.659, 4.483, -2.781], [-6.212, 0.0, -2.193], [-7.765, 2.69, -2.193], [-3.106, 0.0, -2.193], [-4.659, 2.69, -2.193], [-6.212, 5.38, -2.193], [0.0, 0.0, -2.193], [-1.553, 2.69, -2.193], [-3.106, 5.38, -2.193], [-6.212, 0.0, -0.294], [-7.765, 2.69, -0.294], [-3.106, 0.0, -0.294], [-4.659, 2.69, -0.294], [-6.212, 5.38, -0.294], [0.0, 0.0, -0.294], [-1.553, 2.69, -0.294], [-3.106, 5.38, -0.294], [-7.765, -0.897, 0.294], [-1.553, 4.483, 0.294], [-4.659, -0.897, 0.294], [-6.212, 1.793, 0.294], [-7.765, 4.483, 0.294], [-3.106, 7.173, 0.294], [-3.106, 1.793, 0.294], [-4.659, 4.483, 0.294], [-7.765, -0.897, 2.193], [-1.553, 4.483, 2.193], [-4.659, -0.897, 2.193], [-6.212, 1.793, 2.193], [-7.765, 4.483, 2.193], [-3.106, 7.173, 2.193], [-3.106, 1.793, 2.193], [-4.659, 4.483, 2.193], [-6.212, 0.0, 2.781], [-7.765, 2.69, 2.781], [-3.106, 0.0, 2.781], [-4.659, 2.69, 2.781], [-6.212, 5.38, 2.781], [0.0, 0.0, 2.781], [-1.553, 2.69, 2.781], [-3.106, 5.38, 2.781], [-6.214, -0.004, 4.681], [-7.771, 2.694, 4.697], [-3.097, 0.005, 4.684], [-4.65, 2.685, 4.683], [-6.212, 5.369, 4.696], [-0.003, 0.002, 4.698], [-1.56, 2.694, 4.685], [-3.106, 5.385, 4.687], [-7.777, -0.889, 5.259], [-1.564, 4.482, 5.271], [-4.648, -0.895, 5.239], [-6.207, 1.795, 5.242], [-7.773, 4.487, 5.275], [-3.109, 7.172, 5.28], [-3.102, 1.792, 5.284], [-4.646, 4.474, 5.263], [-6.206, 1.788, 7.136], [-4.636, -0.898, 7.128], [-7.78, 4.493, 7.23], [-7.784, -0.872, 7.167], [-1.568, 4.484, 7.184], [-4.634, 4.464, 7.171], [-3.101, 1.792, 7.21], [-3.11, 7.178, 7.205], [-6.19, -0.011, 7.681], [-7.76, 2.654, 7.702], [-6.17, 5.391, 7.684], [-4.672, 2.672, 7.763], [-3.118, -0.004, 7.782], [-7.799, -2.64, 7.752], [-1.56, 2.709, 7.796], [-3.108, 5.384, 7.791], [-6.154, -0.034, 9.546], [-7.742, 2.679, 9.622], [-6.177, 5.361, 9.579], [-4.719, 2.638, 9.684], [-3.135, -0.018, 9.705], [-7.752, -2.601, 9.721], [-1.559, 2.74, 9.745], [-3.129, 5.398, 9.72], [-6.276, 1.687, 10.214], [-4.686, -0.961, 10.237], [-4.687, 4.44, 10.234], [-7.751, 4.495, 9.862], [-3.13, 1.791, 10.246], [-7.705, -0.746, 10.279], [-3.101, 7.221, 10.289], [-1.542, 4.574, 10.323], [-7.256, 0.627, 11.829], [-9.147, 2.674, 12.033], [-5.208, -1.401, 12.012], [-1.512, -0.413, 12.096], [-5.0, 4.282, 12.062], [-3.249, 1.908, 12.092], [-7.234, 0.598, 13.603], [-1.309, 5.484, 13.759], [-5.382, -1.598, 13.729], [-1.562, -0.336, 13.821], [-5.158, 4.185, 13.778], [-3.363, 1.917, 13.812], [-1.538, 3.4, 13.955], [-7.484, -1.456, 13.909], [-7.251, 4.354, 13.909], [-5.478, 2.059, 13.93], [-3.393, 5.641, 14.003], [-3.64, -0.174, 14.002], [-3.76, 3.483, 15.728], [-1.934, 1.263, 15.733], [-1.684, 7.106, 15.718], [-5.576, 5.732, 15.752], [-7.648, 2.166, 15.738], [-5.83, -0.091, 15.767], [-1.626, 3.372, 15.981], [-7.578, -1.539, 15.963], [-7.335, 4.279, 15.962], [-3.457, 5.604, 16.011], [-5.542, 2.016, 15.979], [-3.72, -0.219, 16.023], [-6.013, 3.499, 17.499], [-6.276, -2.333, 17.501], [-2.116, 4.846, 17.511], [-8.077, -0.088, 17.505], [-2.373, -0.973, 17.524], [-4.192, 1.271, 17.523], [-1.742, 7.042, 17.806], [-1.996, 1.221, 17.815], [-5.633, 5.685, 17.824], [-3.817, 3.443, 17.811], [-5.886, -0.137, 17.835], [-7.7, 2.109, 17.811], [-8.201, 3.558, 19.35], [-0.685, 0.437, 19.357], [-4.309, 4.913, 19.322], [-2.491, 2.682, 19.361], [-4.564, -0.916, 19.339], [-6.385, 1.324, 19.35], [-2.381, -0.953, 19.684], [-4.176, 1.274, 19.694], [-6.284, -2.334, 19.678], [-6.017, 3.5, 19.663], [-8.088, -0.079, 19.684], [-2.124, 4.852, 19.674], [-2.561, 6.374, 21.22], [-2.811, 0.565, 21.249], [-6.507, 4.963, 21.184], [-4.673, 2.761, 21.19], [-6.748, -0.849, 21.223], [-8.546, 1.391, 21.252], [-4.556, -0.91, 21.464], [-6.39, 1.34, 21.492], [-0.668, 0.465, 21.523], [-8.182, 3.554, 21.511], [-2.469, 2.715, 21.531], [-4.307, 4.951, 21.452]]}, "structure_relaxed_in_r2scan": {"lattice_angstrom": [[-1.553, 8.069, 0.0], [-7.765, -2.69, 0.0], [-2.131, -4.077, 37.372]], "species": ["N", "N", "N", "N", "N", "N", "W", "W", "W", "W", "W", "W", "N", "N", "N", "N", "N", "N", "W", "W", "W", "W", "W", "N", "N", "N", "N", "N", "N", "N", "N", "Al", "Al", "Al", "Al", "Al", "Al", "Al", "Al", "N", "N", "N", "N", "N", "N", "N", "N", "Al", "Al", "Al", "Al", "Al", "Al", "Al", "Al", "N", "N", "N", "N", "N", "N", "N", "N", "Al", "Al", "Al", "Al", "Al", "Al", "Al", "Al", "N", "N", "N", "N", "N", "N", "N", "N", "Al", "Al", "Al", "Al", "Al", "Al", "Al", "Al", "N", "N", "N", "N", "N", "N", "N", "N", "Al", "Al", "Al", "Al", "Al", "Al", "Al", "Al", "N", "N", "N", "N", "N", "N", "N", "N", "Al", "Al", "Al", "Al", "Al", "Al", "Al", "Al", "N", "N", "N", "N", "N", "N", "N", "N", "Al", "Al", "Al", "Al", "Al", "Al", "Al", "Al", "N", "N", "N", "N", "N", "N", "N", "N", "Al", "Al", "Al", "Al", "Al", "Al", "Al", "Al", "N", "N", "N", "N", "N", "N", "N", "N", "Al", "Al", "Al", "Al", "Al", "Al", "Al", "Al", "N", "N", "N", "N", "N", "N", "W", "W", "W", "W", "W", "W", "N", "N", "N", "N", "N", "N", "N", "N", "N", "N", "N", "N", "W", "W", "W", "W", "W", "W", "N", "N", "N", "N", "N", "N", "W", "W", "W", "W", "W", "W", "N", "N", "N", "N", "N", "N", "W", "W", "W", "W", "W", "W", "N", "N", "N", "N", "N", "N", "W", "W", "W", "W", "W", "W"], "cartesian_positions_angstrom": [[-1.15, 2.413, -14.451], [-2.949, 4.629, -14.406], [-8.644, 5.629, -14.4], [-4.748, 6.911, -14.306], [-5.017, 1.064, -14.243], [-6.743, 3.425, -14.013], [-2.592, 6.918, -14.009], [-2.849, 0.99, -13.968], [-6.755, -0.303, -14.025], [-4.632, 3.219, -13.907], [-8.492, 2.02, -13.886], [-6.34, 5.559, -13.778], [-1.398, 0.4, -12.611], [-4.976, 4.688, -12.527], [-3.386, 2.301, -12.517], [-1.38, 6.135, -12.533], [-5.574, -1.104, -12.536], [-7.275, 1.04, -12.542], [-1.188, 2.525, -12.282], [-2.904, 4.85, -12.242], [-7.174, -2.393, -12.206], [-5.067, 0.983, -11.925], [-6.532, 3.554, -11.812], [-3.241, 0.043, -10.308], [-4.823, 2.643, -10.316], [-3.114, 5.356, -10.284], [-9.263, 5.39, -10.199], [-6.278, 5.212, -10.188], [-1.529, 2.685, -10.195], [-6.084, 0.11, -10.184], [-7.678, 2.753, -10.164], [-3.172, 7.25, -9.821], [-4.651, -0.992, -9.708], [-3.132, 1.793, -9.72], [-4.678, 4.448, -9.668], [-1.485, 4.508, -9.701], [-7.688, -0.853, -9.725], [-7.815, 4.478, -9.489], [-6.253, 1.791, -9.467], [-3.121, 7.186, -7.855], [-3.121, 1.808, -7.8], [-4.645, 4.464, -7.772], [-1.537, 4.503, -7.789], [-4.656, -0.945, -7.772], [-7.742, -0.878, -7.788], [-7.787, 4.48, -7.64], [-6.21, 1.794, -7.629], [-3.099, 5.401, -7.214], [-3.115, -0.004, -7.227], [-1.549, 2.696, -7.217], [-0.037, 0.022, -7.179], [-6.201, 5.363, -7.148], [-6.192, -0.033, -7.152], [-4.637, 2.693, -7.132], [-7.78, 2.687, -7.103], [-6.206, -0.013, -5.256], [-7.773, 2.684, -5.228], [-3.106, 0.002, -5.301], [-4.647, 2.693, -5.248], [-6.202, 5.373, -5.254], [-0.019, 0.009, -5.273], [-1.553, 2.694, -5.297], [-3.104, 5.389, -5.297], [-7.77, -0.893, -4.683], [-1.563, 4.48, -4.679], [-4.65, -0.9, -4.681], [-6.208, 1.787, -4.679], [-7.774, 4.489, -4.684], [-3.113, 7.176, -4.687], [-3.096, 1.789, -4.686], [-4.649, 4.487, -4.676], [-7.765, -0.897, -2.781], [-1.553, 4.483, -2.781], [-4.659, -0.897, -2.781], [-6.212, 1.793, -2.781], [-7.765, 4.483, -2.781], [-3.106, 7.173, -2.781], [-3.106, 1.793, -2.781], [-4.659, 4.483, -2.781], [-6.212, 0.0, -2.193], [-7.765, 2.69, -2.193], [-3.106, 0.0, -2.193], [-4.659, 2.69, -2.193], [-6.212, 5.38, -2.193], [0.0, 0.0, -2.193], [-1.553, 2.69, -2.193], [-3.106, 5.38, -2.193], [-6.212, 0.0, -0.294], [-7.765, 2.69, -0.294], [-3.106, 0.0, -0.294], [-4.659, 2.69, -0.294], [-6.212, 5.38, -0.294], [0.0, 0.0, -0.294], [-1.553, 2.69, -0.294], [-3.106, 5.38, -0.294], [-7.765, -0.897, 0.294], [-1.553, 4.483, 0.294], [-4.659, -0.897, 0.294], [-6.212, 1.793, 0.294], [-7.765, 4.483, 0.294], [-3.106, 7.173, 0.294], [-3.106, 1.793, 0.294], [-4.659, 4.483, 0.294], [-7.765, -0.897, 2.193], [-1.553, 4.483, 2.193], [-4.659, -0.897, 2.193], [-6.212, 1.793, 2.193], [-7.765, 4.483, 2.193], [-3.106, 7.173, 2.193], [-3.106, 1.793, 2.193], [-4.659, 4.483, 2.193], [-6.212, 0.0, 2.781], [-7.765, 2.69, 2.781], [-3.106, 0.0, 2.781], [-4.659, 2.69, 2.781], [-6.212, 5.38, 2.781], [0.0, 0.0, 2.781], [-1.553, 2.69, 2.781], [-3.106, 5.38, 2.781], [-6.214, -0.005, 4.677], [-7.772, 2.692, 4.684], [-3.096, 0.005, 4.68], [-4.652, 2.686, 4.678], [-6.21, 5.369, 4.684], [-0.005, 0.002, 4.684], [-1.559, 2.694, 4.681], [-3.106, 5.386, 4.684], [-7.777, -0.893, 5.267], [-1.562, 4.482, 5.28], [-4.647, -0.898, 5.245], [-6.21, 1.796, 5.247], [-7.775, 4.487, 5.27], [-3.106, 7.174, 5.29], [-3.102, 1.793, 5.289], [-4.648, 4.476, 5.271], [-6.214, 1.792, 7.13], [-4.638, -0.904, 7.126], [-7.782, 4.492, 7.184], [-7.785, -0.882, 7.165], [-1.564, 4.488, 7.185], [-4.642, 4.466, 7.171], [-3.101, 1.79, 7.203], [-3.1, 7.178, 7.205], [-6.195, -0.01, 7.684], [-7.76, 2.676, 7.724], [-6.193, 5.38, 7.703], [-4.677, 2.668, 7.772], [-3.115, -0.008, 7.791], [-7.778, -2.65, 7.783], [-1.558, 2.707, 7.811], [-3.11, 5.383, 7.808], [-6.156, -0.03, 9.529], [-7.744, 2.698, 9.624], [-6.197, 5.351, 9.582], [-4.723, 2.631, 9.674], [-3.134, -0.022, 9.698], [-7.745, -2.606, 9.736], [-1.562, 2.736, 9.74], [-3.138, 5.396, 9.722], [-6.287, 1.683, 10.238], [-4.696, -0.959, 10.235], [-4.698, 4.433, 10.242], [-7.753, 4.496, 10.022], [-3.136, 1.787, 10.26], [-7.7, -0.733, 10.319], [-3.107, 7.219, 10.325], [-1.543, 4.573, 10.342], [-7.263, 0.641, 11.773], [-9.117, 2.722, 12.008], [-5.234, -1.383, 11.989], [-1.506, -0.377, 12.106], [-5.049, 4.28, 12.044], [-3.27, 1.926, 12.083], [-7.231, 0.647, 13.558], [-1.323, 5.514, 13.738], [-5.37, -1.547, 13.713], [-1.585, -0.305, 13.827], [-5.172, 4.218, 13.757], [-3.374, 1.946, 13.794], [-1.554, 3.433, 13.961], [-7.471, -1.392, 13.929], [-7.277, 4.384, 13.937], [-5.533, 2.05, 13.945], [-3.439, 5.662, 13.999], [-3.677, -0.148, 14.023], [-3.79, 3.514, 15.709], [-1.958, 1.285, 15.722], [-1.724, 7.132, 15.692], [-5.593, 5.768, 15.746], [-7.665, 2.194, 15.741], [-5.84, -0.052, 15.798], [-1.656, 3.394, 16.003], [-7.602, -1.496, 15.985], [-7.371, 4.307, 15.983], [-3.48, 5.635, 16.018], [-5.566, 2.044, 16.0], [-3.74, -0.191, 16.052], [-6.063, 3.524, 17.513], [-6.312, -2.312, 17.515], [-2.154, 4.871, 17.529], [-8.116, -0.057, 17.535], [-2.408, -0.954, 17.569], [-4.242, 1.28, 17.556], [-1.786, 7.079, 17.813], [-2.009, 1.24, 17.827], [-5.644, 5.696, 17.833], [-3.857, 3.469, 17.821], [-5.904, -0.094, 17.865], [-7.724, 2.139, 17.815], [-8.253, 3.563, 19.367], [-0.695, 0.507, 19.375], [-4.352, 4.905, 19.336], [-2.54, 2.691, 19.352], [-4.648, -0.971, 19.342], [-6.416, 1.361, 19.36], [-2.464, -0.813, 19.742], [-4.113, 1.281, 19.767], [-6.294, -2.326, 19.685], [-6.073, 3.556, 19.681], [-8.14, 0.034, 19.728], [-2.104, 4.846, 19.702], [-2.566, 6.468, 21.206], [-2.702, 0.77, 21.363], [-6.537, 5.005, 21.222], [-4.719, 2.781, 21.194], [-6.758, -0.792, 21.237], [-8.489, 1.468, 21.374], [-4.583, -0.912, 21.489], [-6.386, 1.376, 21.542], [-0.658, 0.535, 21.557], [-8.182, 3.59, 21.536], [-2.401, 2.824, 21.574], [-4.367, 4.953, 21.484]]}}, {"contact_face": "(10-11)", "contact_strains_percent": [2.5, -6.0], "area_angstrom2": 41.8, "formula": "Al45N77W27", "electron_barrier_eV": 2.31, "hole_barrier_eV": 3.3, "interface_energy_J_per_m2": 0.12, "rough_electron_barrier_at_the_opposite_face_eV": 2.9, "k_mesh": [6, 4, 1], "largest_force_eV_per_angstrom": 0.128, "relaxation_settled": true, "thickest_mixed_layer_angstrom": 0.0, "contact_atoms": 55, "contact_atoms_over_3.6_angstrom_from_the_semiconductors": 40, "structure_from_the_learned_potential": {"lattice_angstrom": [[0.0, 5.38, 0.0], [-7.765, -2.69, 0.0], [-1.653, 1.252, 37.882]], "species": ["N", "N", "N", "N", "W", "W", "W", "W", "N", "N", "N", "N", "W", "W", "W", "N", "N", "N", "N", "N", "Al", "Al", "Al", "Al", "Al", "N", "N", "N", "N", "N", "Al", "Al", "Al", "Al", "Al", "N", "N", "N", "N", "N", "Al", "Al", "Al", "Al", "Al", "N", "N", "N", "N", "N", "Al", "Al", "Al", "Al", "Al", "N", "N", "N", "N", "N", "Al", "Al", "Al", "Al", "Al", "N", "N", "N", "N", "N", "Al", "Al", "Al", "Al", "Al", "N", "N", "N", "N", "N", "Al", "Al", "Al", "Al", "Al", "N", "N", "N", "N", "N", "Al", "Al", "Al", "Al", "Al", "N", "N", "N", "N", "N", "Al", "Al", "Al", "Al", "Al", "N", "N", "N", "N", "W", "W", "W", "W", "N", "N", "N", "N", "N", "N", "N", "N", "W", "W", "W", "W", "N", "N", "N", "N", "W", "W", "W", "W", "N", "N", "N", "N", "W", "W", "W", "W", "N", "N", "N", "N", "W", "W", "W", "W"], "cartesian_positions_angstrom": [[-4.371, 2.206, -14.525], [-2.393, 0.203, -14.454], [-6.319, -1.211, -14.42], [-0.41, 3.538, -14.277], [-4.073, -1.131, -14.138], [-5.988, 0.818, -14.042], [-2.073, 2.228, -14.011], [-0.131, 0.173, -13.839], [-4.54, 0.26, -12.653], [-2.854, 3.549, -12.604], [-6.511, 2.074, -12.544], [-0.896, 1.509, -12.488], [-4.378, 2.261, -12.25], [-2.51, 0.222, -12.184], [-0.262, 3.509, -11.838], [-6.376, 0.04, -10.355], [-4.628, 2.692, -10.325], [-3.04, 0.021, -10.223], [-1.435, 2.767, -10.194], [-0.043, 5.242, -10.19], [-4.735, -0.823, -9.816], [-3.012, 1.851, -9.676], [-7.756, -1.012, -9.658], [-6.232, 1.77, -9.651], [-1.554, 4.479, -9.494], [-4.676, -0.882, -7.885], [-3.096, 1.81, -7.798], [-7.761, -0.932, -7.762], [-6.189, 1.79, -7.771], [-1.573, 4.48, -7.657], [-4.652, 2.714, -7.2], [-6.212, -0.01, -7.191], [-3.141, 0.013, -7.172], [-1.54, 2.669, -7.141], [-7.751, 2.675, -7.138], [-6.209, -0.003, -5.292], [-3.125, 0.005, -5.28], [-4.655, 2.701, -5.299], [0.008, -0.006, -5.257], [-1.552, 2.677, -5.26], [0.006, 1.789, -4.67], [-4.664, -0.896, -4.671], [-6.203, 1.79, -4.679], [-1.559, 4.482, -4.683], [-3.112, 1.795, -4.673], [0.0, 1.793, -2.781], [-4.659, -0.897, -2.781], [-6.212, 1.793, -2.781], [-1.553, 4.483, -2.781], [-3.106, 1.793, -2.781], [-6.212, 0.0, -2.193], [-3.106, 0.0, -2.193], [-4.659, 2.69, -2.193], [0.0, 0.0, -2.193], [-1.553, 2.69, -2.193], [-6.212, 0.0, -0.294], [-3.106, 0.0, -0.294], [-4.659, 2.69, -0.294], [0.0, 0.0, -0.294], [-1.553, 2.69, -0.294], [0.0, 1.793, 0.294], [-4.659, -0.897, 0.294], [-6.212, 1.793, 0.294], [-1.553, 4.483, 0.294], [-3.106, 1.793, 0.294], [0.0, 1.793, 2.193], [-4.659, -0.897, 2.193], [-6.212, 1.793, 2.193], [-1.553, 4.483, 2.193], [-3.106, 1.793, 2.193], [-6.212, 0.0, 2.781], [-3.106, 0.0, 2.781], [-4.659, 2.69, 2.781], [0.0, 0.0, 2.781], [-1.553, 2.69, 2.781], [-6.205, -0.001, 4.677], [-3.106, -0.001, 4.698], [-4.662, 2.694, 4.683], [-0.0, -0.008, 4.698], [-1.554, 2.696, 4.697], [0.01, 1.795, 5.242], [-4.664, -0.898, 5.271], [-6.202, 1.784, 5.264], [-1.557, 4.488, 5.278], [-3.115, 1.798, 5.256], [-7.746, -0.896, 7.136], [-1.561, 4.492, 7.24], [-3.119, 1.806, 7.163], [-6.189, 1.776, 7.174], [-4.67, -0.896, 7.187], [-1.539, 2.647, 7.698], [0.048, 5.397, 7.699], [-6.222, -0.01, 7.784], [-3.15, 0.035, 7.738], [-4.662, 2.699, 7.78], [-1.516, 2.669, 9.601], [0.03, 5.374, 9.602], [-6.245, -0.038, 9.706], [-3.104, 0.058, 9.688], [-4.673, 2.708, 9.698], [-6.225, 1.769, 10.241], [-1.541, 4.483, 9.806], [-0.036, 1.736, 10.306], [-3.086, 1.88, 10.272], [-4.652, -0.866, 10.297], [-2.893, 2.618, 11.996], [-0.49, 1.26, 12.104], [-6.421, 1.686, 12.092], [-4.553, -0.496, 12.13], [-2.68, 2.866, 13.68], [-0.607, 0.985, 13.817], [-6.489, 1.615, 13.808], [-4.524, -0.426, 13.854], [-0.85, 4.289, 14.049], [-2.776, 0.88, 14.122], [-4.729, 2.903, 14.143], [-6.637, -0.416, 14.142], [-6.836, -2.53, 15.978], [-2.953, -1.181, 15.996], [-4.88, 0.834, 16.005], [-1.006, 2.178, 15.958], [-0.828, 4.21, 16.131], [-2.748, 0.85, 16.173], [-4.693, 2.864, 16.187], [-6.633, -0.494, 16.183], [-5.237, -1.207, 17.77], [-7.187, 0.809, 17.757], [-1.347, 0.131, 17.754], [-3.282, 2.154, 17.774], [-1.045, 2.173, 18.063], [-2.984, -1.186, 18.082], [-4.918, 0.834, 18.089], [-6.878, -2.538, 18.071], [-7.436, -1.235, 19.671], [-1.592, 3.472, 19.686], [-3.527, 0.121, 19.691], [-5.48, 2.144, 19.664], [-3.244, 2.172, 20.018], [-5.189, -1.194, 19.995], [-7.139, 0.811, 19.988], [-1.32, 0.134, 19.995], [-1.824, 1.433, 21.598], [-3.684, 3.489, 21.676], [-5.721, 0.112, 21.568], [0.09, 4.792, 21.582], [-5.392, 2.163, 21.853], [-7.408, -1.238, 21.892], [-1.544, 3.473, 21.951], [-3.461, 0.15, 21.925]]}, "structure_relaxed_in_r2scan": {"lattice_angstrom": [[0.0, 5.38, 0.0], [-7.765, -2.69, 0.0], [-1.549, 1.262, 37.904]], "species": ["N", "N", "N", "N", "W", "W", "W", "W", "N", "N", "N", "N", "W", "W", "W", "N", "N", "N", "N", "N", "Al", "Al", "Al", "Al", "Al", "N", "N", "N", "N", "N", "Al", "Al", "Al", "Al", "Al", "N", "N", "N", "N", "N", "Al", "Al", "Al", "Al", "Al", "N", "N", "N", "N", "N", "Al", "Al", "Al", "Al", "Al", "N", "N", "N", "N", "N", "Al", "Al", "Al", "Al", "Al", "N", "N", "N", "N", "N", "Al", "Al", "Al", "Al", "Al", "N", "N", "N", "N", "N", "Al", "Al", "Al", "Al", "Al", "N", "N", "N", "N", "N", "Al", "Al", "Al", "Al", "Al", "N", "N", "N", "N", "N", "Al", "Al", "Al", "Al", "Al", "N", "N", "N", "N", "W", "W", "W", "W", "N", "N", "N", "N", "N", "N", "N", "N", "W", "W", "W", "W", "N", "N", "N", "N", "W", "W", "W", "W", "N", "N", "N", "N", "W", "W", "W", "W", "N", "N", "N", "N", "W", "W", "W", "W"], "cartesian_positions_angstrom": [[-4.328, 2.267, -14.486], [-2.373, 0.226, -14.441], [-6.293, -1.172, -14.361], [-0.376, 3.531, -14.117], [-4.072, -1.076, -14.147], [-6.004, 0.855, -14.018], [-2.106, 2.273, -13.988], [-0.111, 0.197, -13.829], [-4.539, 0.304, -12.64], [-2.877, 3.574, -12.584], [-6.542, 2.079, -12.5], [-0.921, 1.526, -12.5], [-4.382, 2.279, -12.257], [-2.521, 0.242, -12.176], [-0.311, 3.534, -11.871], [-6.358, 0.033, -10.297], [-4.657, 2.695, -10.302], [-3.047, 0.013, -10.194], [-1.442, 2.769, -10.182], [-0.051, 5.26, -10.142], [-4.734, -0.824, -9.798], [-3.029, 1.856, -9.709], [-7.761, -0.999, -9.649], [-6.242, 1.773, -9.65], [-1.561, 4.478, -9.492], [-4.673, -0.883, -7.849], [-3.094, 1.813, -7.795], [-7.765, -0.926, -7.735], [-6.189, 1.794, -7.748], [-1.573, 4.481, -7.642], [-4.647, 2.712, -7.199], [-6.212, -0.006, -7.191], [-3.139, 0.018, -7.177], [-1.546, 2.67, -7.146], [-7.751, 2.677, -7.142], [-6.209, -0.002, -5.28], [-3.125, 0.01, -5.273], [-4.652, 2.702, -5.287], [0.008, -0.005, -5.248], [-1.553, 2.679, -5.252], [0.005, 1.79, -4.679], [-4.663, -0.893, -4.679], [-6.203, 1.792, -4.687], [-1.56, 4.484, -4.692], [-3.111, 1.797, -4.679], [0.0, 1.793, -2.781], [-4.659, -0.897, -2.781], [-6.212, 1.793, -2.781], [-1.553, 4.483, -2.781], [-3.106, 1.793, -2.781], [-6.212, 0.0, -2.193], [-3.106, 0.0, -2.193], [-4.659, 2.69, -2.193], [0.0, 0.0, -2.193], [-1.553, 2.69, -2.193], [-6.212, 0.0, -0.294], [-3.106, 0.0, -0.294], [-4.659, 2.69, -0.294], [0.0, 0.0, -0.294], [-1.553, 2.69, -0.294], [0.0, 1.793, 0.294], [-4.659, -0.897, 0.294], [-6.212, 1.793, 0.294], [-1.553, 4.483, 0.294], [-3.106, 1.793, 0.294], [0.0, 1.793, 2.193], [-4.659, -0.897, 2.193], [-6.212, 1.793, 2.193], [-1.553, 4.483, 2.193], [-3.106, 1.793, 2.193], [-6.212, 0.0, 2.781], [-3.106, 0.0, 2.781], [-4.659, 2.69, 2.781], [0.0, 0.0, 2.781], [-1.553, 2.69, 2.781], [-6.205, -0.002, 4.678], [-3.109, 0.001, 4.685], [-4.66, 2.693, 4.683], [0.002, -0.007, 4.685], [-1.554, 2.691, 4.686], [0.008, 1.792, 5.252], [-4.659, -0.898, 5.282], [-6.204, 1.786, 5.273], [-1.558, 4.486, 5.269], [-3.112, 1.795, 5.269], [-7.753, -0.904, 7.14], [-1.564, 4.489, 7.179], [-3.114, 1.801, 7.17], [-6.198, 1.778, 7.176], [-4.657, -0.895, 7.192], [-1.539, 2.673, 7.714], [0.016, 5.378, 7.72], [-6.221, -0.017, 7.789], [-3.118, 0.024, 7.77], [-4.661, 2.694, 7.794], [-1.515, 2.686, 9.593], [0.003, 5.352, 9.606], [-6.246, -0.047, 9.692], [-3.088, 0.057, 9.709], [-4.677, 2.703, 9.703], [-6.234, 1.76, 10.247], [-1.551, 4.47, 10.027], [-0.044, 1.728, 10.299], [-3.081, 1.896, 10.311], [-4.659, -0.863, 10.318], [-2.832, 2.774, 11.954], [-0.521, 1.254, 12.064], [-6.455, 1.702, 12.071], [-4.569, -0.421, 12.112], [-2.674, 2.952, 13.662], [-0.629, 1.04, 13.784], [-6.499, 1.668, 13.782], [-4.54, -0.361, 13.829], [-0.904, 4.322, 14.061], [-2.799, 0.943, 14.106], [-4.761, 2.958, 14.119], [-6.685, -0.386, 14.132], [-6.877, -2.445, 15.945], [-2.987, -1.087, 15.975], [-4.925, 0.926, 15.948], [-1.039, 2.26, 15.952], [-0.872, 4.29, 16.146], [-2.784, 0.94, 16.166], [-4.732, 2.951, 16.169], [-6.688, -0.419, 16.173], [-5.301, -1.118, 17.732], [-7.214, 0.889, 17.769], [-1.363, 0.224, 17.79], [-3.316, 2.251, 17.754], [-1.086, 2.257, 18.078], [-3.016, -1.085, 18.07], [-4.978, 0.909, 18.039], [-6.926, -2.465, 18.049], [-7.526, -1.151, 19.644], [-1.707, 3.581, 19.652], [-3.68, 0.221, 19.627], [-5.611, 2.227, 19.606], [-3.396, 2.267, 19.956], [-5.331, -1.121, 19.958], [-7.206, 0.895, 20.015], [-1.394, 0.249, 20.08], [-1.618, 1.441, 21.914], [-3.502, 3.544, 21.816], [-5.792, 0.212, 21.521], [0.034, 4.856, 21.548], [-5.241, 2.252, 21.854], [-7.321, -1.219, 21.973], [-1.466, 3.478, 22.035], [-3.344, 0.222, 21.905]]}}, {"contact_face": "(10-11)", "contact_strains_percent": [2.1, -5.6], "area_angstrom2": 41.8, "formula": "Al45N78W27", "electron_barrier_eV": 2.27, "hole_barrier_eV": 3.33, "interface_energy_J_per_m2": 0.03, "rough_electron_barrier_at_the_opposite_face_eV": 3.18, "k_mesh": [6, 4, 1], "largest_force_eV_per_angstrom": 0.095, "relaxation_settled": true, "thickest_mixed_layer_angstrom": 0.0, "contact_atoms": 55, "contact_atoms_over_3.6_angstrom_from_the_semiconductors": 40, "structure_from_the_learned_potential": {"lattice_angstrom": [[0.0, 5.38, 0.0], [-7.765, -2.69, 0.0], [3.064, 2.957, 38.393]], "species": ["N", "N", "N", "N", "W", "W", "W", "W", "N", "N", "N", "N", "W", "W", "N", "N", "N", "N", "N", "Al", "Al", "Al", "Al", "Al", "N", "N", "N", "N", "N", "Al", "Al", "Al", "Al", "Al", "N", "N", "N", "N", "N", "Al", "Al", "Al", "Al", "Al", "N", "N", "N", "N", "N", "Al", "Al", "Al", "Al", "Al", "N", "N", "N", "N", "N", "Al", "Al", "Al", "Al", "Al", "N", "N", "N", "N", "N", "Al", "Al", "Al", "Al", "Al", "N", "N", "N", "N", "N", "Al", "Al", "Al", "Al", "Al", "N", "N", "N", "N", "N", "Al", "Al", "Al", "Al", "Al", "N", "N", "N", "N", "N", "Al", "Al", "Al", "Al", "Al", "N", "N", "N", "N", "N", "W", "W", "W", "W", "W", "N", "N", "N", "N", "W", "N", "N", "N", "N", "W", "W", "W", "N", "N", "N", "N", "W", "W", "W", "W", "N", "N", "N", "N", "W", "W", "W", "W", "N", "N", "N", "N", "W", "W", "W", "W"], "cartesian_positions_angstrom": [[-5.271, -0.37, -14.734], [-5.264, 2.314, -14.734], [-1.333, 3.651, -14.705], [-1.356, 0.967, -14.688], [-3.019, 2.336, -14.416], [-6.922, 0.941, -14.362], [-3.177, -0.339, -14.325], [-6.937, -1.737, -14.25], [-3.625, 3.694, -12.978], [-3.686, 1.023, -12.968], [-7.41, -0.48, -12.838], [-6.979, 2.231, -12.731], [-4.903, 2.393, -12.449], [-7.642, 0.802, -11.534], [-4.694, 2.67, -10.432], [-1.388, 2.754, -10.381], [-6.307, 0.059, -10.265], [-3.095, 0.006, -10.128], [-7.752, 2.542, -10.12], [-3.043, 1.784, -9.813], [-4.63, -0.863, -9.777], [-0.009, 1.62, -9.59], [-1.624, 4.51, -9.575], [-6.144, 1.825, -9.512], [-3.093, 1.851, -7.862], [-4.71, -0.913, -7.847], [-0.007, 1.77, -7.745], [-1.551, 4.466, -7.708], [-6.17, 1.785, -7.689], [-3.134, 0.022, -7.265], [-4.62, 2.713, -7.156], [-1.563, 2.684, -7.149], [-6.209, -0.026, -7.147], [-0.002, 5.354, -7.128], [-6.212, -0.008, -5.268], [-3.12, 0.011, -5.326], [-4.646, 2.698, -5.273], [0.002, -0.004, -5.256], [-1.555, 2.68, -5.267], [-0.001, 1.79, -4.666], [-4.651, -0.891, -4.676], [-6.205, 1.792, -4.675], [-1.569, 4.485, -4.69], [-3.106, 1.785, -4.674], [0.0, 1.793, -2.781], [-4.659, -0.897, -2.781], [-6.212, 1.793, -2.781], [-1.553, 4.483, -2.781], [-3.106, 1.793, -2.781], [-6.212, 0.0, -2.193], [-3.106, 0.0, -2.193], [-4.659, 2.69, -2.193], [0.0, 0.0, -2.193], [-1.553, 2.69, -2.193], [-6.212, 0.0, -0.294], [-3.106, 0.0, -0.294], [-4.659, 2.69, -0.294], [0.0, 0.0, -0.294], [-1.553, 2.69, -0.294], [0.0, 1.793, 0.294], [-4.659, -0.897, 0.294], [-6.212, 1.793, 0.294], [-1.553, 4.483, 0.294], [-3.106, 1.793, 0.294], [0.0, 1.793, 2.193], [-4.659, -0.897, 2.193], [-6.212, 1.793, 2.193], [-1.553, 4.483, 2.193], [-3.106, 1.793, 2.193], [-6.212, 0.0, 2.781], [-3.106, 0.0, 2.781], [-4.659, 2.69, 2.781], [0.0, 0.0, 2.781], [-1.553, 2.69, 2.781], [-6.212, -0.0, 4.69], [-3.105, -0.002, 4.686], [-4.659, 2.691, 4.692], [-0.002, 0.0, 4.688], [-1.552, 2.691, 4.686], [-0.003, 1.793, 5.266], [-4.657, -0.893, 5.268], [-6.215, 1.794, 5.265], [-1.553, 4.483, 5.268], [-3.103, 1.791, 5.261], [-3.098, 1.79, 7.166], [-0.007, 1.793, 7.179], [-6.217, 1.794, 7.178], [-1.552, 4.485, 7.182], [-4.655, -0.889, 7.184], [-4.649, 2.685, 7.72], [-6.221, -0.002, 7.739], [-1.558, 2.694, 7.752], [-0.003, 0.004, 7.754], [-3.097, 0.007, 7.758], [-4.64, 2.68, 9.616], [-6.23, -0.006, 9.662], [-1.567, 2.702, 9.67], [-7.759, -2.684, 9.685], [-3.094, 0.006, 9.688], [-4.662, -0.914, 10.156], [-6.178, 1.794, 10.171], [-0.035, 1.806, 10.234], [-1.542, 4.483, 10.252], [-3.114, 1.802, 10.259], [-4.716, -0.998, 12.059], [-6.034, 1.814, 12.092], [-3.156, 1.85, 12.171], [-0.186, 1.822, 12.192], [-1.422, 4.436, 12.218], [-6.467, -1.646, 13.008], [-7.453, 1.244, 13.208], [-3.079, 3.782, 13.201], [-4.478, 0.603, 13.27], [-1.891, 0.826, 13.36], [-6.304, -0.022, 14.331], [-7.115, 2.649, 14.524], [-3.082, 2.531, 14.685], [-3.205, -0.115, 14.714], [-2.694, 1.238, 16.167], [-1.119, 2.568, 16.308], [-5.084, -1.461, 16.336], [-5.11, 1.278, 16.345], [-1.205, -0.143, 16.379], [-2.785, 3.866, 16.349], [-6.597, -0.089, 16.472], [-6.694, 2.597, 16.5], [-7.236, -1.446, 18.093], [-3.357, -0.105, 18.083], [-7.238, 1.242, 18.086], [-3.33, 2.588, 18.059], [-4.969, 1.253, 18.348], [-1.137, 2.575, 18.347], [-4.987, -1.45, 18.354], [-1.16, -0.108, 18.395], [-5.539, 2.584, 19.966], [-1.688, 3.924, 19.974], [-5.54, -0.101, 19.964], [-1.68, 1.244, 19.969], [-3.366, -0.105, 20.241], [-7.208, -1.448, 20.242], [-3.343, 2.586, 20.234], [-7.215, 1.236, 20.222], [-3.866, 1.237, 21.83], [0.044, 2.588, 21.811], [-3.887, 3.925, 21.836], [0.027, 5.275, 21.813], [-1.651, 3.922, 22.129], [-5.523, 2.574, 22.156], [-1.673, 1.248, 22.136], [-5.551, -0.107, 22.175]]}, "structure_relaxed_in_r2scan": {"lattice_angstrom": [[0.0, 5.38, 0.0], [-7.765, -2.69, 0.0], [3.146, 2.986, 38.423]], "species": ["N", "N", "N", "N", "W", "W", "W", "W", "N", "N", "N", "N", "W", "W", "N", "N", "N", "N", "N", "Al", "Al", "Al", "Al", "Al", "N", "N", "N", "N", "N", "Al", "Al", "Al", "Al", "Al", "N", "N", "N", "N", "N", "Al", "Al", "Al", "Al", "Al", "N", "N", "N", "N", "N", "Al", "Al", "Al", "Al", "Al", "N", "N", "N", "N", "N", "Al", "Al", "Al", "Al", "Al", "N", "N", "N", "N", "N", "Al", "Al", "Al", "Al", "Al", "N", "N", "N", "N", "N", "Al", "Al", "Al", "Al", "Al", "N", "N", "N", "N", "N", "Al", "Al", "Al", "Al", "Al", "N", "N", "N", "N", "N", "Al", "Al", "Al", "Al", "Al", "N", "N", "N", "N", "N", "W", "W", "W", "W", "W", "N", "N", "N", "N", "W", "N", "N", "N", "N", "W", "W", "W", "N", "N", "N", "N", "W", "W", "W", "W", "N", "N", "N", "N", "W", "W", "W", "W", "N", "N", "N", "N", "W", "W", "W", "W"], "cartesian_positions_angstrom": [[-5.277, -0.359, -14.715], [-5.304, 2.339, -14.706], [-1.306, 3.633, -14.684], [-1.325, 0.989, -14.648], [-2.951, 2.336, -14.355], [-6.888, 0.954, -14.375], [-3.232, -0.353, -14.291], [-6.934, -1.729, -14.26], [-3.638, 3.668, -12.983], [-3.733, 1.032, -12.985], [-7.346, -0.428, -12.842], [-7.091, 2.251, -12.802], [-5.014, 2.363, -12.486], [-7.623, 0.83, -11.533], [-4.68, 2.686, -10.414], [-1.374, 2.757, -10.325], [-6.311, 0.032, -10.201], [-3.09, 0.021, -10.087], [-7.748, 2.546, -10.105], [-3.044, 1.809, -9.821], [-4.634, -0.862, -9.784], [-0.001, 1.627, -9.581], [-1.614, 4.515, -9.563], [-6.122, 1.822, -9.539], [-3.095, 1.854, -7.837], [-4.703, -0.911, -7.824], [-0.011, 1.766, -7.718], [-1.549, 4.468, -7.684], [-6.171, 1.786, -7.685], [-3.134, 0.027, -7.276], [-4.622, 2.715, -7.16], [-1.564, 2.683, -7.148], [-6.208, -0.023, -7.158], [0.006, 5.352, -7.132], [-6.212, -0.006, -5.262], [-3.12, 0.012, -5.315], [-4.648, 2.698, -5.264], [0.004, -0.005, -5.245], [-1.554, 2.68, -5.254], [0.0, 1.79, -4.674], [-4.651, -0.889, -4.685], [-6.204, 1.792, -4.682], [-1.568, 4.486, -4.699], [-3.106, 1.786, -4.682], [0.0, 1.793, -2.781], [-4.659, -0.897, -2.781], [-6.212, 1.793, -2.781], [-1.553, 4.483, -2.781], [-3.106, 1.793, -2.781], [-6.212, 0.0, -2.193], [-3.106, 0.0, -2.193], [-4.659, 2.69, -2.193], [0.0, 0.0, -2.193], [-1.553, 2.69, -2.193], [-6.212, 0.0, -0.294], [-3.106, 0.0, -0.294], [-4.659, 2.69, -0.294], [0.0, 0.0, -0.294], [-1.553, 2.69, -0.294], [0.0, 1.793, 0.294], [-4.659, -0.897, 0.294], [-6.212, 1.793, 0.294], [-1.553, 4.483, 0.294], [-3.106, 1.793, 0.294], [0.0, 1.793, 2.193], [-4.659, -0.897, 2.193], [-6.212, 1.793, 2.193], [-1.553, 4.483, 2.193], [-3.106, 1.793, 2.193], [-6.212, 0.0, 2.781], [-3.106, 0.0, 2.781], [-4.659, 2.69, 2.781], [0.0, 0.0, 2.781], [-1.553, 2.69, 2.781], [-6.213, -0.002, 4.686], [-3.105, -0.003, 4.682], [-4.659, 2.69, 4.69], [-0.002, 0.0, 4.683], [-1.553, 2.691, 4.68], [-0.005, 1.792, 5.268], [-4.658, -0.892, 5.271], [-6.217, 1.792, 5.265], [-1.553, 4.481, 5.271], [-3.1, 1.79, 5.263], [-3.094, 1.787, 7.16], [-0.01, 1.791, 7.171], [-6.225, 1.79, 7.167], [-1.55, 4.479, 7.175], [-4.657, -0.889, 7.181], [-4.653, 2.676, 7.714], [-6.228, -0.004, 7.752], [-1.558, 2.691, 7.774], [-0.007, 0.004, 7.768], [-3.091, 0.003, 7.768], [-4.649, 2.664, 9.588], [-6.239, -0.01, 9.661], [-1.57, 2.697, 9.685], [-7.76, -2.68, 9.68], [-3.085, -0.002, 9.682], [-4.662, -0.93, 10.133], [-6.185, 1.797, 10.19], [-0.039, 1.799, 10.283], [-1.527, 4.479, 10.293], [-3.13, 1.798, 10.273], [-4.674, -1.048, 11.984], [-6.078, 1.848, 12.073], [-3.196, 1.844, 12.169], [-0.229, 1.864, 12.228], [-1.375, 4.495, 12.233], [-6.39, -1.536, 13.08], [-7.363, 1.012, 13.149], [-3.066, 3.854, 13.13], [-4.67, 0.559, 13.196], [-1.91, 0.837, 13.23], [-6.304, -0.034, 14.476], [-6.957, 2.611, 14.469], [-2.884, 2.775, 14.683], [-3.278, 0.042, 14.572], [-2.492, 1.271, 15.923], [-1.008, 2.607, 16.384], [-4.956, -1.436, 16.398], [-4.962, 1.32, 16.396], [-1.135, -0.139, 16.376], [-2.736, 3.908, 16.468], [-6.497, -0.058, 16.537], [-6.569, 2.619, 16.488], [-7.154, -1.431, 18.097], [-3.283, -0.057, 18.168], [-7.135, 1.29, 18.076], [-3.277, 2.638, 18.19], [-4.884, 1.285, 18.397], [-1.058, 2.613, 18.396], [-4.93, -1.407, 18.425], [-1.11, -0.067, 18.408], [-5.492, 2.621, 20.011], [-1.588, 3.98, 20.027], [-5.463, -0.07, 20.022], [-1.554, 1.274, 20.01], [-3.309, -0.085, 20.313], [-7.133, -1.419, 20.304], [-3.216, 2.642, 20.307], [-7.126, 1.279, 20.238], [-3.806, 1.281, 21.882], [0.122, 2.642, 21.849], [-3.855, 3.956, 21.878], [0.054, 5.312, 21.912], [-1.554, 3.967, 22.184], [-5.468, 2.606, 22.185], [-1.579, 1.294, 22.209], [-5.489, -0.07, 22.253]]}}], "notes_on_the_results": {"known_limit": "This design's search didn't favour stoichiometric faces.", "notes": ["the chemical potentials given are in the middle of the range that the two crystals allow; the search could add or remove atoms at those, as if from a reservoir, and the interface energy includes what that gained; had the two crystals been their only source, with pure elements left over, the same cells would give about 0.3 J/m², or less if those elements reacted in turn"]}, "run_times": ["structure search with the learned potential PET-MAD, 6 runs (88 to 233 atoms): 567 to 1,337 s each on 16 vCPUs (AMD EPYC).", "r²SCAN relaxation in our DFT code, 4 runs (149 to 233 atoms): 224 to 438 s each on 16 vCPUs (AMD EPYC).", "r²SCAN single point in our DFT code (209 atoms): 465 s on 16 vCPUs (AMD EPYC).", "r²SCAN single point in our DFT code, 3 runs (149 to 233 atoms): 159 to 433 s each on 16 vCPUs (AMD EPYC)."]}